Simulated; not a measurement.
{"formula": "CuInO2", "space_group": "P6_3/mmc", "property": "point defect", "of": {"defect": "interstitial H"}, "method": {"name": "r²SCAN supercell at one k-point, searched from several starting structures in PBEsol, corrected for its size, and set against HSE06's band edges", "program": "VASP 6.6.1, with our DFT code for the band edges and the permittivity, and pydefect 0.10.1 for the correction"}, "notes": ["Charges from +1 to −1 were calculated, in a supercell of 72 atoms whose images lie 9.9 Å apart. There, at one mean-value k-point, away from Γ, VASP relaxed twelve defect structures with PBEsol, and then, with r²SCAN, the best at each charge that the defect held. A relaxation stops, often at its first step in the second functional, once it is predicted to gain under 4 meV more in the first or 8 meV in the second, and that gain is counted. One that runs out of steps may have up to 50 meV left. The size correction (after Kumagai and Oba) uses a static permittivity of 6.7 to 9.0 by axis.", "H₂ and O₂ are taken as no richer than at 1000 K and 1 bar, and all else is at 0 K. Steam and hydrogen's other gaseous compounds are counted only as solids at 0 K, so in a crystal that hydrogen reduces easily the true formation energy is higher.", "Only its likeliest places were calculated, so a lower one may have been missed. Only the nearest neighbours are listed, so longer bonds may be left out.", "The remaining notes are on the crystal's structure and ground state.", "r²SCAN binds monovalent Cu in oxides too weakly against divalent Cu and the metal, by about 0.1 eV for each Cu atom in our test against measurement. So it makes Cu₂O unstable against CuO and Cu, though the real one is stable.", "r²SCAN puts Cu's and Ag's filled d levels too high, so such a compound's gap is typically 0.8 to 1.5 eV too narrow, and can close."], "caution": "Some of these results are doubtful; see the notes after them.", "structure": {"cell": {"a": 3.307, "c": 11.545}, "sites": [["Cu", "2c", "1/3", "2/3", 0.25], ["In", "2a", 0, 0, 0], ["O", "4f", "1/3", "2/3", 0.0916]], "relaxed_in": "r²SCAN", "starting_structure": "a calculated one from the Open Quantum Materials Database"}, "values": {"host_band_gap_eV": 1.68, "stable_charges": null, "transition_levels": [{"charges": "+1/0", "above_valence_band_eV": null, "below_conduction_band_eV": null}], "formation_energy_with_fermi_level_at_valence_band_top_eV": {"+1": null, "0": 1.62}, "formation_energy_with_fermi_level_in_mid_gap_eV": null, "growth_for_these_energies": {"favours_the_defect": "most", "chemical_potentials_from_elements_at_0_K_eV": {"H": -0.9}, "in_equilibrium_with": ["the phases into which the crystal would decompose, in its place", "elemental Cu", "solid CuO from the Materials Project", "solid In₂O₃ from the Materials Project", "solid InO(OH) from the Materials Project"]}, "unpaired_electrons": {"+1": 0, "0": 1}}, "ground_state": {"method": "r²SCAN", "program": "our DFT code", "energy_above_hull_meV_per_atom": 21, "magnetic_order": "none"}, "notes_on_the_results": {"notes": ["Aligned by the mean electrostatic potential, HSE06's valence-band top lies 0.79 eV below r²SCAN's, and its conduction-band bottom 0.20 eV above r²SCAN's, whose gap is 0.69 eV with the supercell's settings. Unless it is said below, a deep level stays put while those edges move, so its depth changes by that edge's shift.", "At a charge of +1, it has 3 Cu at 1.73 Å. At a charge of 0, with one unpaired electron and 66% of the atoms' spin on three Cu, it has 3 Cu at 1.73 Å.", "These energies put the crystal 21 meV per atom above its competing phases of other formulas, which is within the functional's error, so it is taken as level with them, which narrows the chemical potentials' range or fixes them.", "The following capture's numbers are only for information, and aren't settled, since the energy of one of its two charges isn't. At a charge of 0 the defect can capture a hole from the valence-band top, which frees 1.11 eV. The energy that the atoms then give to phonons is uncertain, since before they move the captured carrier may lie partly in a band, so it isn't given, and nor is what follows from it. Any error in HSE06's gap passes into these energies.", "Not every starting structure settled in the search for a distortion that traps an electron at a charge of +1, so a lower state at a charge of 0 may have been missed.", "This method gives each carrier all of its band edge's move from r²SCAN to HSE06, or none of it, though a carrier may really take a part. Carriers that several atoms near the defect share are given none, which may leave the calculated state too low at a charge of +1. Carriers in a wide orbital are given all of it, which raises the calculated state by 0.4 eV at a charge of −1, and may be too much. So the energy at a charge of +1 or −1 turns on that, and isn't settled. That leaves the list of stable charges, the formation energy in mid-gap and the level (+1/0) unsettled.", "These numbers aren't settled, and are only for information. The charges that came out stable are +1 and 0. With the Fermi level at the valence-band top, the formation energy came out at 0.51 eV at a charge of +1 and 4.04 eV at −1. Counted from the valence-band top, the runs put the level (+1/0) at 1.11 eV. In mid-gap the formation energy came out at 1.35 eV."], "on_the_method": {"known_error": "This sort of defect wasn't checked systematically, but donors' levels deeper than 0.1 eV were 0.4 eV from measured ones on average, and anion vacancies' 0.6 eV; formation energies were 0.5 eV off for Schottky and Frenkel pairs, nearly all in halides, and a like calculation of neutral oxygen vacancies was 0.8 eV off."}}, "run_times": {"this_property": ["Our DFT code, r²SCAN single point (8 atoms, 98 k-points): 5 s on 4 vCPUs (AMD EPYC).", "Our DFT code, HSE06 single point with band energies (8 atoms, 192 k-points, bands at 2 k-points): 37 s on 16 vCPUs (AMD EPYC).", "Our DFT code, r²SCAN single point with band energies (8 atoms, 243 k-points, bands at 4 k-points): 5 s on 4 vCPUs (AMD EPYC).", "Our DFT code, r²SCAN DFPT Γ-point phonons, permittivity and Born charges with their ground state (8 atoms, 300 k-points, further k-points of its own for the field's response): 36 s on 16 vCPUs (AMD EPYC).", "pydefect, finite-size charge corrections, 15 runs: 2 s each on 4 vCPUs (Intel Xeon), summing to 30 s.", "Its runs, timed or not, include those on the perfect crystal, and any on an element, but not those behind its hull of competing phases."]}}